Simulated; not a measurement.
{"formula": "CsLiVCl6", "space_group": "P312", "property": "refractive index and optical absorption", "method": {"name": "r²SCAN+U+rVV10 by independent particles, moved to HSE06's gap, without excitons, local fields, phonons or spin–orbit coupling", "program": "dft", "known_error": "We have no test on magnets, and in our tests on 54 other crystals with direct gaps over 1.2 eV, it missed the refractive index measured below the gap by 3% on average."}, "notes": ["HSE06 can hold up moments and open a false gap in a compound that is really a metal, as many with one d electron or a mixed valence are.", "The onsets share the error of HSE06's gap. In our tests on 44 magnetic insulators of 3d metals, HSE06 missed the measured gap, mostly an edge of absorption, by 0.7 eV on average, and was usually too wide.", "Coordinates of k are in the reciprocal axes of the conventional cell.", "The remaining notes are on the crystal's structure and ground state.", "In our tests on five chlorides and bromides, the gap in r²SCAN with a U was up to 1.5 eV too narrow.", "r²SCAN+U+rVV10 can choose the wrong magnetic order, or give one to a crystal that really has none.", "A U can give moments to a compound with one d electron that really has none, as it does the metal SrVO₃, and VO₂, whose ions really pair."], "caution": "Some of these results are doubtful; see the notes after them.", "values": {"refractive_index_at_long_wavelengths": 1.81, "electronic_permittivity": 3.26, "refractive_index_at_589_nm": 1.91, "refractive_index_at_589_nm_by_polarisation": {"across c": 1.92, "along c": 1.89}, "birefringence_at_long_wavelengths": 0.005, "birefringence_at_589_nm": 0.027, "abbe_number": null, "onset_of_direct_absorption_at_1_per_μm_eV": 2.5, "onset_above_band_gap_eV": 0.02, "onset_of_direct_absorption_at_10_per_μm_eV": 3.09, "direct_absorption_at_589_nm_per_μm": 0, "efficiency_of_an_ideal_solar_cell_0.5_μm_thick_by_direct_absorption_percent": 9.5}, "structure": {"cell": {"a": 6.31, "c": 7.664}, "sites": [["Cs", "1a", 0, 0, 0], ["Li", "1d", "1/3", "2/3", 0.5], ["V", "1f", "2/3", "1/3", 0.5], ["Cl", "6l", 0.3806, 0.0219, 0.6753]], "relaxed_in": "r²SCAN+U+rVV10 (U = 1 eV on V)", "starting_structure": "a calculated one from the Alexandria database"}, "ground_state": {"method": "r²SCAN+U+rVV10", "program": "dft", "energy_above_hull_meV_per_atom": 61, "magnetic_order": "ferromagnetic", "kind_of_order_is_decided_in_this_method": false}, "notes_on_the_results": {"notes": ["Every transition is moved up by 1.37 eV, which makes the least direct gap 2.49 eV, as in HSE06. That is also its band gap, to within 0.02 eV.", "The transition across r²SCAN+U+rVV10's least direct gap, at a point near k = (0.33, 0.33, 0.38), is weak: its Kane energy 2|p|²/m is 0.03 eV, as a mean over polarisations (0.04 across c and 0.00 along c). No transition at that point up to 3.0 eV higher has a mean Kane energy of 1 eV.", "Some polarisation reaches 1 per μm at 2.49 eV, but from 2.80 to 2.98 eV none does, and only at 3.02 eV do they all. By axis, it is first reached at 2.49 eV across c and 3.02 eV along c. In between, the strongest absorption falls back to 0.01 per μm, at 2.92 eV.", "Up to 9 eV, the mean ε₂, smoothed by 0.1 eV, has 5 peaks, of which the lowest in energy and the most prominent are 1.3 at 3.2 eV, 2.5 at 3.7 eV, 2.8 at 5.7 eV and 2.6 at 7.4 eV.", "The mean index rises by 0.1649 from 656 to 486 nm, for an Abbe number of 5.5, which doesn't count, since the crystal absorbs at or near those wavelengths.", "Sunlight (AM1.5G) offers 6.4 mA/cm² above the band gap of 2.48 eV, of which a film 500 nm thick on a mirror, with no reflection at its front, absorbs 4.7. With only the radiative loss of a perfect absorber with that gap, a film's efficiency would be 9.5%. That is as uncertain as the absorption near the edge.", "The shift exceeds the gap that it corrects, so the strength of the absorption near the edge is uncertain. Where that absorption is strong, the index is uncertain too, even at long wavelengths. In a magnet one shift for all transitions is crude, and those within an ion's own shell, which colour many such crystals, are missing.", "A weaker band lies below the main absorption, and the onset at 1 per μm may be either's.", "The remaining notes are on the crystal's structure and ground state.", "The magnetic order is undecided, since the lowest states are too close to rank with confidence."]}, "run_times": {"this_property": ["HSE06 single point with band energies (9 atoms, 48 k-points, bands at 5 k-points, spin-polarised): 1.7 min on 16 vCPUs (Intel Xeon).", "r²SCAN+U+rVV10 single point with independent-particle optics (9 atoms, 192 k-points, 86 bands, k·p interpolation between the k-points, spin-polarised): 60 s on 16 vCPUs (Intel Xeon).", "r²SCAN+U+rVV10 single point with independent-particle optics (9 atoms, 192 k-points, 1 k-point for the optics, 20 empty bands, spin-polarised): 37 s on 16 vCPUs (Intel Xeon).", "Together these used 53 vCPU-minutes."]}}